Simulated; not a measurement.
{"formula": "NaMgScF6", "space_group": "P-31c", "property": "orbital make-up of the electronic states", "method": {"name": "r²SCAN, with Löwdin's projections of the states", "program": "our DFT code", "known_error": "In our tests on 61 crystals, our DFT code and VASP agreed within 0.05 eV on a centre and 1 point on a share nine times in ten, but another choice of orbitals often changes a share by 10 to 60% of itself, and typically moves a centre by 0.1 eV, or by 0.3 for an early metal's d and 0.7 for a metal's p."}, "notes": ["Our DFT code projects the states on free atoms' orbitals, made orthogonal by Löwdin's method, and our own script averages over energy, so counts and shares are approximate.", "A shell's centre is the mean energy of the middle 80% of its filled states, over all its element's atoms, and its marks are the means around their 10% and 90% points. Its count includes its share of the bonds, so a formally empty shell has one too.", "What a shell has below the lowest energy that is counted, as in the 2s bands of N, O and F, is left out, so its count can be short.", "Energies are from the valence-band top, and states are counted down to −12 eV. A shell may have gaps between its marks, so its centre is a mean and needn't be a level. Weight in a distant band can pull a mark far out, and the centre too.", "The shares of the highest filled and the lowest empty state are means over any states that are degenerate with them. Those within 0.3 eV can differ, since a flatter band nearby can outweigh that state.", "The rest of the states lies in shells that aren't named, such as most elements' outer s, or in no orbital, as between the atoms. Most metals' empty p shells aren't projected on, so their neighbours' counts and shares take in part of that weight.", "The d shell of Sc is wide enough to take in part of the neighbours' states, so its weight in the filled states can be too high.", "The remaining notes are on the crystal's structure and ground state.", "The gap of a halide in r²SCAN is typically 25 to 35% too narrow, by our tests."], "structure": {"cell": {"a": 5.333, "c": 9.516}, "sites": [["Na", "2b", 0, 0, 0], ["Mg", "2c", "1/3", "2/3", 0.25], ["Sc", "2d", "2/3", "1/3", 0.25], ["F", "12i", 0.0046, 0.364, 0.1393]], "relaxed_in": "r²SCAN", "starting_structure": "a calculated one from the Alexandria database"}, "values": {"filled_shells": {"Sc 3d": {"electrons_per_atom": 1.0, "centre_eV": -1.84, "lower_mark_eV": -2.5, "upper_mark_eV": -0.8}, "F 2p": {"electrons_per_atom": 5.7, "centre_eV": -1.11, "lower_mark_eV": -2.2, "upper_mark_eV": -0.2}}, "shares_within_0.3_eV_of_the_valence_band_top_percent": {"F 2p": 99}, "shares_within_0.3_eV_of_the_conduction_band_bottom_percent": {"Sc 3d": 89, "F 2p": 8, "the rest": 3}, "shares_of_the_highest_filled_state_percent": {"F 2p": 100}, "shares_of_the_lowest_empty_state_percent": {"Sc 3d": 89, "F 2p": 6, "the rest": 5}}, "ground_state": {"method": "r²SCAN", "program": "our DFT code", "energy_above_hull_meV_per_atom": 37, "magnetic_order": "none"}, "run_times": {"this_property": ["Our DFT code, r²SCAN single point with density of states (18 atoms, 108 k-points, 864-point k-mesh for the density of states): 12 s on 16 vCPUs (Intel Xeon)."]}}